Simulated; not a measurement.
{"formula": "Cs4In2S5", "space_group": "P-1", "property": "dielectric response", "method": {"name": "r²SCAN perturbation theory for the field, and r²SCAN+rVV10 finite displacements for the vibrations, at 0 K", "program": "dft", "known_error": "In our tests against measurements, in r²SCAN, electronic permittivities of main-group and closed-shell compounds were typically 4% too high (65 crystals), and static ones under 20 were 4% off (85, mostly measured at room temperature)."}, "notes": ["The indices and the reflectance, at normal incidence, hold well below the gap and above the vibrations, and the polarisability is by Clausius and Mossotti's relation. A single permittivity is a mean over directions, and the single index and the reflectance follow from the mean electronic permittivity. The principal indices are listed lowest first, and the birefringence is their spread.", "Tensors have x along a and y in the plane of a and b, and a Born tensor is that of the atom at its site's listed position, with a row for each direction of the field. An element's sites are numbered in the structure's order.", "The listed frequencies are harmonic, at Γ and transverse, with each degenerate set given once. Stability away from Γ wasn't calculated.", "The remaining notes are on the crystal's structure and ground state.", "The gap in r²SCAN+rVV10 is typically 20 to 30% too narrow, by our tests."], "values": {"static_permittivity": 9.21, "electronic_permittivity": 3.81, "ionic_permittivity": 5.4, "refractive_index": 1.95, "principal_refractive_indices": [1.886, 1.955, 2.01], "birefringence": 0.124, "reflectance_below_the_gap": 0.104, "electronic_polarisability_Å3_per_formula_unit": 43.5, "static_permittivity_tensor": [[11.3, -0.97, -1.03], [-0.97, 7.9, 0.28], [-1.03, 0.28, 8.46]], "electronic_permittivity_tensor": [[3.57, -0.07, -0.01], [-0.07, 3.8, 0], [-0.01, 0, 4.04]], "born_charges_e": [{"site": "Cs1", "mean": 1.3, "tensor": [[1.46, 0.03, -0.17], [0.03, 1.18, 0.02], [-0.15, -0.06, 1.25]]}, {"site": "Cs2", "mean": 1.28, "tensor": [[1.33, -0.06, -0.06], [-0.02, 1.31, -0.04], [-0.11, 0, 1.21]]}, {"site": "Cs3", "mean": 1.34, "tensor": [[1.31, 0.1, 0.19], [0.07, 1.4, -0.05], [0.2, -0.01, 1.3]]}, {"site": "Cs4", "mean": 1.26, "tensor": [[1.09, 0.05, 0.09], [0.07, 1.41, 0], [0.08, -0.01, 1.3]]}, {"site": "In1", "mean": 2.39, "tensor": [[1.48, -0.16, -0.19], [0.22, 2.66, -0.15], [-0.27, -0.3, 3.01]]}, {"site": "In2", "mean": 2.36, "tensor": [[2.04, -0.3, 0.17], [-0.69, 2.03, 0.09], [0.37, 0.29, 3.0]]}, {"site": "S1", "mean": -1.97, "tensor": [[-1.48, 0.15, 0.18], [0.05, -2.14, -0.28], [0.16, -0.37, -2.28]]}, {"site": "S2", "mean": -1.99, "tensor": [[-1.76, 0.18, 0.17], [0.36, -2.09, -0.45], [0.14, -0.4, -2.13]]}, {"site": "S3", "mean": -1.99, "tensor": [[-2.05, 0.05, -0.06], [-0.03, -1.52, 0.25], [-0.02, 0.3, -2.41]]}, {"site": "S4", "mean": -2.05, "tensor": [[-1.74, 0.35, -0.31], [0.27, -2.54, 0.46], [-0.34, 0.58, -1.87]]}, {"site": "S5", "mean": -1.93, "tensor": [[-1.69, -0.38, -0.02], [-0.33, -1.71, 0.17], [-0.07, -0.02, -2.39]]}], "infrared_active_frequencies_cm-1": [20, 34, 41, 46, 48, 49, 55, 61, 67, 70, 73, 77, 79, 85, 91, 100, 110, 134, 139, 149, 160, 172, 245, 260, 277, 281, 292, 314, 332, 338], "permittivity_that_each_adds": [1.36, 0.04, 0.18, 0.04, 0.05, 0.09, 0.18, 0.03, 0.04, 0.22, 0.24, 0.13, 0.13, 0.53, 0.0, 0.0, 0.16, 0.19, 0.21, 0.37, 0.22, 0.15, 0.11, 0.27, 0.04, 0.04, 0.1, 0.11, 0.12, 0.04], "other_optical_frequencies_cm-1": [27, 30, 40, 43, 45, 50, 52, 56, 60, 61, 65, 68, 70, 81, 88, 94, 98, 106, 118, 122, 126, 137, 144, 155, 174, 242, 248, 257, 308, 317, 320, 343, 352], "highest_polar_longitudinal_frequency_cm-1": 360}, "structure": {"cell": {"a": 7.738, "b": 9.718, "c": 11.177, "alpha": 73.41, "beta": 69.43, "gamma": 84.21}, "sites": [["Cs", "2i", 0.0076, 0.2885, 0.4084], ["Cs", "2i", 0.0413, 0.6863, 0.0468], ["Cs", "2i", 0.2649, 0.9734, 0.1618], ["Cs", "2i", 0.3681, 0.3239, 0.5957], ["In", "2i", 0.3827, 0.9106, 0.6675], ["In", "2i", 0.4664, 0.497, 0.1587], ["S", "2i", 0.2278, 0.0172, 0.8455], ["S", "2i", 0.2422, 0.608, 0.3149], ["S", "2i", 0.2904, 0.0099, 0.4629], ["S", "2i", 0.3204, 0.6453, 0.7295], ["S", "2i", 0.3348, 0.3494, 0.0603]], "relaxed_in": "r²SCAN+rVV10", "starting_structure": "a calculated one from the Materials Project"}, "ground_state": {"method": "r²SCAN+rVV10", "program": "dft", "energy_above_hull_meV_per_atom": 0, "magnetic_order": "none"}, "notes_on_the_results": {"notes": ["Of the 5.40 that the ions add to the mean permittivity, 1.36 comes from the vibration at 20 cm⁻¹ (kinetic energy 90% Cs) and 0.53 from that at 85 cm⁻¹ (52% Cs, 26% S and 22% In). The polar vibrations' mean frequency, weighted by what each adds and taken over inverse squares, is 37 cm⁻¹.", "The lowest optical vibration's kinetic energy is 90% Cs, and the highest one's 81% S and 19% In.", "The structure's symmetry forbids piezoelectricity."]}, "run_times": {"this_property": ["r²SCAN+rVV10 finite-difference Γ-point phonons with their ground state (22 atoms, 24 k-points): 9.0 min on 16 vCPUs (AMD EPYC).", "r²SCAN DFPT permittivity and Born charges with their ground state (22 atoms, 24 k-points, further k-points of its own for the field's response): 60 s on 16 vCPUs (AMD EPYC).", "Together these used 2.7 vCPU-hours."]}}